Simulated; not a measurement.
{"formula": "Ba2Ni(PO4)2", "space_group": "P2_1/c", "property": "dielectric response", "method": {"name": "r²SCAN+U (U = 2.4 eV on Ni) finite displacements for the vibrations and the Born charges, by forces and Berry phases, and HSE06 perturbation theory for the electronic permittivity, at 0 K, in its magnetic order", "program": "dft", "known_error": "In our tests of this method on magnetic insulators in which HSE06 gave a value, most of them with a U, the electronic permittivity was typically 5% from the measured one (12 crystals, whose mean errors reached 10%), and the static one typically 7% (15, many measured at room temperature, whose mean errors reached 21%)."}, "notes": ["Perturbation theory here doesn't take r²SCAN with spin, so the electronic permittivity is HSE06's, on the same structure.", "The indices and the reflectance, at normal incidence, hold well below the gap and above the vibrations, and the polarisability is by Clausius and Mossotti's relation. A single permittivity is a mean over directions, and the single index and the reflectance follow from the mean electronic permittivity. The principal indices are listed lowest first, and the birefringence is their spread.", "Tensors have x along a and y in the plane of a and b, and a Born tensor is that of the atom at its site's listed position, with a row for each direction of the field. An element's sites are numbered in the structure's order.", "The listed frequencies are harmonic, at Γ and transverse, with each degenerate set given once. Stability away from Γ wasn't calculated.", "The remaining notes are on the crystal's structure and ground state.", "In our tests on oxides of divalent Mn or Ni, the gap in r²SCAN with a U was mostly too narrow, by up to 1.8 eV.", "r²SCAN+U can choose the wrong magnetic order, or give one to a crystal that really has none."], "caution": "Some of these results are doubtful; see the notes after them.", "values": {"static_permittivity": null, "electronic_permittivity": 2.84, "ionic_permittivity": null, "refractive_index": 1.68, "principal_refractive_indices": [1.67, 1.69, 1.692], "birefringence": 0.022, "reflectance_below_the_gap": 0.065, "electronic_polarisability_Å3_per_formula_unit": 17.2, "static_permittivity_tensor": null, "electronic_permittivity_tensor": [[2.86, 0, 0], [0, 2.79, 0], [0, 0, 2.86]], "born_charges_e": [{"site": "Ba1", "mean": 2.71, "tensor": [[2.65, 0.02, 0.06], [0.16, 2.77, 0.24], [-0.01, 0.19, 2.73]]}, {"site": "Ba2", "mean": 2.71, "tensor": [[2.54, 0.16, 0.07], [0.22, 2.78, -0.02], [0.09, -0.04, 2.81]]}, {"site": "Ni", "mean": 2.16, "tensor": [[2.27, -0.06, -0.02], [-0.13, 1.94, -0.05], [0.02, -0.03, 2.26]]}, {"site": "P1", "mean": 3.27, "tensor": [[3.63, -0.16, -0.13], [-0.08, 2.76, 0.07], [-0.24, 0.07, 3.43]]}, {"site": "P2", "mean": 3.51, "tensor": [[3.52, 0.07, 0.06], [-0.06, 3.52, -0.19], [0.03, -0.25, 3.49]]}, {"site": "O1", "mean": -1.76, "tensor": [[-2.3, 0.07, -0.35], [0.02, -1.37, -0.2], [-0.27, -0.18, -1.61]]}, {"site": "O2", "mean": -1.68, "tensor": [[-1.36, 0.15, 0.16], [0.13, -1.13, 0.04], [0.24, 0.09, -2.56]]}, {"site": "O3", "mean": -1.88, "tensor": [[-1.5, -0.07, -0.45], [-0.01, -1.87, -0.51], [-0.45, -0.55, -2.27]]}, {"site": "O4", "mean": -1.77, "tensor": [[-1.68, -0.09, 0.25], [-0.06, -2.01, 0.29], [0.22, 0.26, -1.62]]}, {"site": "O5", "mean": -1.82, "tensor": [[-2.55, 0.01, 0], [0.01, -1.51, -0.15], [-0.01, -0.13, -1.41]]}, {"site": "O6", "mean": -1.84, "tensor": [[-1.56, -0.26, 0.13], [-0.43, -2.62, -0.01], [0.07, -0.15, -1.33]]}, {"site": "O7", "mean": -1.78, "tensor": [[-2.13, -0.23, -0.06], [-0.28, -1.71, 0.12], [-0.03, 0.12, -1.5]]}, {"site": "O8", "mean": -1.84, "tensor": [[-1.53, -0.3, 0.26], [-0.36, -1.56, 0.68], [0.34, 0.68, -2.42]]}], "infrared_active_frequencies_cm-1": [27, 28, 52, 57, 69, 74, 75, 89, 91, 97, 98, 108, 112, 119, 130, 137, 142, 152, 155, 171, 175, 183, 186, 196, 199, 219, 219, 224, 226, 233, 234, 242, 247, 250, 257, 267, 281, 292, 293, 409, 413, 426, 429, 429, 438, 467, 469, 546, 548, 551, 559, 563, 564, 573, 573, 578, 584, 585, 597, 933, 934, 939, 939, 967, 982, 999, 1003, 1008, 1009, 1014, 1015, 1028, 1040, 1135, 1166], "permittivity_that_each_adds": null, "other_optical_frequencies_cm-1": [6, 54, 56, 59, 68, 72, 80, 80, 87, 91, 94, 95, 101, 111, 123, 128, 139, 150, 150, 156, 166, 171, 171, 185, 187, 190, 200, 200, 202, 210, 223, 226, 228, 235, 243, 245, 253, 279, 286, 288, 290, 291, 407, 416, 422, 424, 426, 434, 456, 459, 549, 556, 556, 563, 564, 567, 576, 577, 584, 587, 603, 606, 933, 934, 944, 944, 968, 993, 1001, 1004, 1008, 1012, 1022, 1032, 1032, 1059, 1103, 1106], "highest_polar_longitudinal_frequency_cm-1": 1169}, "structure": {"cell": {"a": 5.325, "b": 8.826, "c": 16.908, "beta": 107.63}, "sites": [["Ba", "4e", 0.029, 0.1536, 0.2699], ["Ba", "4e", 0.1786, 0.7044, 0.981], ["Ni", "4e", 0.4081, 0.0105, 0.1335], ["P", "4e", 0.1902, 0.0851, 0.9214], ["P", "4e", 0.4185, 0.113, 0.6665], ["O", "4e", 0.0946, 0.6349, 0.6265], ["O", "4e", 0.2269, 0.0848, 0.0141], ["O", "4e", 0.2433, 0.0291, 0.5892], ["O", "4e", 0.2407, 0.5711, 0.3873], ["O", "4e", 0.2921, 0.6141, 0.8335], ["O", "4e", 0.3095, 0.2233, 0.1666], ["O", "4e", 0.3874, 0.1939, 0.8999], ["O", "4e", 0.3918, 0.0315, 0.7447]], "relaxed_in": "r²SCAN+U (U = 2.4 eV on Ni)", "starting_structure": "a measured one from the Crystallography Open Database"}, "ground_state": {"method": "r²SCAN+U", "program": "dft", "energy_above_hull_meV_per_atom": 19, "magnetic_order": "antiferromagnetic"}, "notes_on_the_results": {"notes": ["The static permittivity is too unsure to count as a result. A polar vibration, at 27 cm⁻¹, is too near zero to tell whether the crystal would distort, since for such a vibration a real frequency under 27 cm⁻¹ can't be told from an imaginary one. As calculated, the static permittivity would be 10.4 along b, and from 8.34 to 41.0 in the plane of a and c, with a mean of 19.9. The polar vibrations' mean frequency, weighted by what each adds and taken over inverse squares, is only roughly 32 cm⁻¹.", "The lowest optical vibration's kinetic energy is 62% O and 27% Ba, and the highest one's 60% O and 40% P.", "The structure's symmetry forbids piezoelectricity.", "For comparison, the crystal was relaxed again and calculated wholly in PBEsol, with a U of 6.2 eV on Ni. Its volume there is 1.3% smaller. Its gap on the k-mesh is then 3.87 eV. That gives a mean electronic permittivity of 3.13 and no firm static one, with the lowest vibration at 8 cm⁻¹. That relaxation, and any run in PBEsol with phonons or Berry phases, count in this record's times, but not in its values."]}, "run_times": {"this_property": ["r²SCAN+U finite-difference Γ-point phonons with their ground state (104 atoms, 9 k-points, spin-polarised): 79 min on 16 vCPUs (AMD EPYC).", "r²SCAN+U single point with Berry-phase polarisation, 79 runs (104 atoms, 18 k-points, spin-polarised): 67 s to 3.6 min each on 16 vCPUs (AMD EPYC), summing to 3.9 h.", "HSE06 single point (104 atoms, 4 k-points, spin-polarised): 4.6 min on 16 vCPUs (AMD EPYC).", "HSE06 DFPT permittivity and Born charges with their ground state (104 atoms, 4 k-points, further k-points of its own for the field's response, spin-polarised): 44 min on 32 vCPUs (AMD EPYC).", "PBEsol+U single point, 2 runs (104 atoms, spin-polarised): 24 s (9 k-points) and 1.7 min (36 k-points) on 16 vCPUs (AMD EPYC).", "PBEsol+U relaxation (104 atoms, 9 k-points, spin-polarised, 6 steps): 44 s on 16 vCPUs (AMD EPYC).", "PBEsol+U single point with band energies, 2 runs (104 atoms, 36 k-points, spin-polarised): 2.5 min (bands at 20 k-points) and 4.2 min (bands at 42 k-points) on 16 vCPUs (AMD EPYC).", "PBEsol+U DFPT Γ-point phonons, permittivity and Born charges with their ground state (104 atoms, 9 k-points, further k-points of its own for the field's response, spin-polarised): 55 min on 16 vCPUs (AMD EPYC).", "Together these used 125 vCPU-hours."]}}